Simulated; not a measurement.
{"formula": "EuBrCl2", "space_group": "Pm", "property": "Bader charges", "method": {"name": "r²SCAN+rVV10, with Bader's analysis of the density", "program": "our DFT code", "known_error": "In our tests on over 100 crystals, our DFT code's and VASP's mean charges of an element differed by 0.01 e in the median, and by about 0.3 e at most, in perchlorates, where our DFT code's match a calculation with all the electrons."}, "notes": ["A Bader charge is not an oxidation state: in a salt it's usually smaller, and in an alloy it also counts how the atoms share the space.", "Our own script averages the atoms' charges, and gives any maximum of the density on a bond between two like atoms of a non-metal or metalloid to those atoms.", "Electrons between the atoms, as in an electride, count as an atom's unless the density has a maximum there.", "The remaining notes are on the crystal's structure and ground state.", "r²SCAN can make the volume of a compound of divalent Eu 5% too small. It also binds trivalent Eu too weakly, by about 0.6 eV for each Eu atom beyond its usual error, in our test against measurement."], "caution": "The crystal's structure or ground state is in some doubt; see the notes after the results.", "structure": {"cell": {"a": 7.521, "b": 4.238, "c": 7.523, "beta": 118.83}, "sites": [["Eu", "1a", 0, 0, 0], ["Eu", "1b", 0.33, 0.5, 0.6777], ["Br", "1a", 0.0219, 0, 0.4119], ["Br", "1a", 0.573, 0, 0.6101], ["Cl", "1a", 0.3618, 0, 0.9462], ["Cl", "1b", 0.2578, 0.5, 0.2442], ["Cl", "1b", 0.7402, 0.5, 0.0111], ["Cl", "1b", 0.9755, 0.5, 0.7337]], "relaxed_in": "r²SCAN+rVV10", "starting_structure": "a guess, made by putting other elements into another crystal's structure, and relaxing or resizing it with learned potentials"}, "values": {"mean_charges_e": {"Eu": 1.93, "Br": -0.56, "Cl": -0.69}, "mean_basin_volumes_Å3": {"Eu": 17.0, "Br": 31.9, "Cl": 26.7}}, "ground_state": {"method": "r²SCAN+rVV10", "program": "our DFT code", "energy_above_hull_meV_per_atom": 80, "magnetic_order": "ferromagnetic"}, "notes_on_the_results": {"notes": ["The basins leave out 3% of the cell, where the density is under 0.001 electrons per bohr³.", "The remaining notes are on the crystal's structure and ground state.", "Its Eu has a moment of about 6 μB, which marks it as trivalent, or nearly so. The real trivalent ion has no moment in its ground state, since its orbital moment, which is left out here, cancels its spin. r²SCAN+rVV10 also puts its one empty majority-spin 4f level at or just above the Fermi level, which closes any real gap or makes it far too narrow.", "r²SCAN puts europium's filled 4f states too high, which often closes a gap, and then makes its magnetic order unreliable. In that functional the crystal's electrons nearly fill whole bands, so the real one may well be a semiconductor.", "r²SCAN+rVV10 can choose the wrong magnetic order in a metal."]}, "run_times": {"this_property": ["Our DFT code, r²SCAN+rVV10 single point with Bader charges (8 atoms, 432 k-points, spin-polarised): 1.7 min on 16 vCPUs (Intel Xeon)."]}}